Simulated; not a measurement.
{"formula": "Zr(HPO4)2·H2O", "space_group": "P2_1/c", "property": "point defect", "of": {"defect": "Hf on Zr's site"}, "method": {"name": "r²SCAN+rVV10 supercell at one k-point, searched from several starting structures in PBEsol, corrected for its size, and set against HSE06's band edges", "program": "VASP 6.6.1, with our DFT code for the band edges and the permittivity, and pydefect 0.10.1 for the correction"}, "notes": ["Charges from +2 to −2 were calculated, in a supercell of 128 atoms whose images lie 10.3 Å apart. There, at one mean-value k-point, away from Γ, VASP relaxed 15 defect structures with PBEsol, and then, with r²SCAN+rVV10, the best at each charge that the defect held. A relaxation stops, often at its first step in the second functional, once it is predicted to gain under 4 meV more in the first or 8 meV in the second, and that gain is counted. One that runs out of steps may have up to 50 meV left. The size correction (after Kumagai and Oba) uses a static permittivity of 5.5 to 8.4 by axis.", "An electron that might trap itself beside it wasn't sought. Only the nearest neighbours are listed, so longer bonds may be left out.", "The remaining notes are on the crystal's structure and ground state.", "The gap in r²SCAN+rVV10 is typically 20 to 30% too narrow, by our tests."], "caution": "Some of these results are doubtful; see the notes after them.", "values": {"stable_charges": null, "transition_levels": null}, "structure": {"cell": {"a": 8.9, "b": 5.168, "c": 16.02, "beta": 111.43}, "sites": [["Zr", "4e", 0.24, 0.2455, 0.487], ["H", "4e", 0.1635, 0.0747, 0.2412], ["H", "4e", 0.2012, 0.6153, 0.2521], ["H", "4e", 0.3114, 0.7207, 0.831], ["H", "4e", 0.4251, 0.7374, 0.7307], ["P", "4e", -0.0044, 0.7452, 0.3827], ["P", "4e", 0.4718, 0.7393, 0.6067], ["O", "4e", 0.0504, 0.0251, 0.4017], ["O", "4e", 0.1025, 0.238, 0.2211], ["O", "4e", 0.1149, 0.1637, 0.0686], ["O", "4e", 0.1405, 0.5631, 0.406], ["O", "4e", 0.2642, 0.7258, 0.766], ["O", "4e", 0.3274, 0.5835, 0.0625], ["O", "4e", 0.3785, 0.1633, 0.4091], ["O", "4e", 0.4324, 0.038, 0.0723], ["O", "4e", 0.482, 0.2466, 0.7896]], "relaxed_in": "r²SCAN+rVV10", "starting_structure": "a calculated one from the Materials Project"}, "ground_state": {"method": "r²SCAN+rVV10", "program": "our DFT code", "energy_above_hull_meV_per_atom": 0, "magnetic_order": "none"}, "notes_on_the_results": {"notes": ["The perfect crystal gains by a distortion that a defect or a carrier set off in another calculation, so it is probably unstable at 0 K, and these numbers are for the undistorted form.", "The band edges are HSE06's, by our DFT code, 6.8 eV apart. Aligned by the mean electrostatic potential, HSE06's valence-band top lies 0.84 eV below r²SCAN+rVV10's, and its conduction-band bottom 0.43 eV above r²SCAN+rVV10's, whose gap is 5.56 eV with the supercell's settings. Unless it is said below, a deep level stays put while those edges move, so its depth changes by that edge's shift.", "The defect's levels aren't settled, since at a charge of +2 and −2 a run didn't finish or didn't settle.", "The study goes on without counting those runs of the defect, so none of the numbers below is settled. That leaves no calculated state at a charge of +2 and −2, though one there may be stable. It may lie far lower, so any formation energy below may be far too high, and any charge beyond those that were calculated is a guess. As the Fermi level rises through the gap, the defect's charge goes from +1 to 0. (+1/0) lies 1.38 eV above the valence-band top and 5.46 eV below the conduction-band bottom: its hole traps itself on a single O (one with 1 H and 1 P neighbours). That comes from the closed shell's own orbital, counted from the band edge, which avoids the self-interaction that spreads such a carrier. This level moves with that edge, so HSE06's shift is no part of its depth. This study doesn't try the perfect crystal, which may trap a hole as deeply by itself.", "At a charge of 0, it has 6 O at 2.03 to 2.07 Å, where Zr had 6 O at 2.06 to 2.09 Å. At a charge of +1 the defect has the trapped hole. 78% of its orbital is on one O, with 15% in all on two more O nearby. The first O's bond to H, of 1.00 Å, lengthens by 0.63 Å, and its bond to P, of 1.55 Å, lengthens by 0.04 Å. The angle between those two bonds opens from 116° to 133°. A bond forms between one H and one O, which close from 1.71 to 1.01 Å.", "Formation energy, not settled: −0.29 eV with the Fermi level in mid-gap (−1.66 eV at the valence-band top and −0.29 eV at the conduction-band bottom), under the conditions of growth that favour the defect most, with chemical potentials, counted from the elements at 0 K, of −9.57 eV for Hf and −9.35 eV for Zr, in equilibrium with solid Hf(HPO₄)₂·H₂O from the Materials Project. Where the energy is below zero, the defect would form until it had moved the Fermi level.", "At a charge of +1 the defect can capture an electron from the conduction-band bottom, which frees 5.46 eV. Its luminescence isn't settled, since its levels aren't, so these numbers are only for information. The atoms then move, by 4.0 amu^½ Å in mass-weighted distance, and give 2.28 eV to phonons, so the emission peaks at 3.18 eV. Of that relaxation, 0.35 eV is the correction for the cell's size, mostly for the ions' polarisation beyond it. The motion and its forces are only those within the cell. By the forces that set off that motion, the phonons' mean energy is 104 meV, and so the Huang–Rhys factor is 22. That makes the band 1.15 eV wide at half its height in the cold, and 1.17 eV at 300 K. The two states' parabolas cross 1.1 eV up, which is the classical barrier to capture without light. Any error in HSE06's gap passes into these energies.", "At a charge of +2 and −2 at least one starting structure didn't settle, or rearranged the whole cell, and is left out. Where Hf has a partly filled d or f shell, its levels are less sure, since r²SCAN misplaces such a shell.", "The remaining notes are on the crystal's structure and ground state.", "Learned potentials relaxed some other structures of this formula and put them higher, and DFT didn't calculate them, so one may still be lower."], "on_the_method": {"known_error": "This sort of defect wasn't checked systematically, but donors' levels deeper than 0.1 eV were 0.4 eV from measured ones on average, and anion vacancies' 0.6 eV; formation energies were 0.5 eV off for Schottky and Frenkel pairs, nearly all in halides, and a like calculation of neutral oxygen vacancies was 0.8 eV off."}}, "run_times": {"this_property": ["Our DFT code, r²SCAN single point, 2 runs (64 atoms): 8 s (18 k-points) and 14 s (60 k-points) on 16 vCPUs (AMD EPYC).", "Our DFT code, r²SCAN single point with band energies, 3 runs (64 atoms): from 18 s (32 k-points, bands at 4 k-points) to 28 s (18 k-points, bands at 43 k-points) on 16 vCPUs, summing to 67 s.", "Our DFT code, HSE06 single point with band energies (64 atoms, 8 k-points, bands at 1 k-point): 7.8 min on 16 vCPUs (Intel Xeon).", "Our DFT code, r²SCAN DFPT Γ-point phonons, permittivity and Born charges with their ground state (64 atoms, 18 k-points, further k-points of its own for the field's response): 2.4 min on 16 vCPUs (AMD EPYC).", "pydefect, finite-size charge corrections, 13 runs: 2 to 9 s each on 4 vCPUs (AMD EPYC), summing to 48 s.", "Its runs, timed or not, include those on the perfect crystal, and any on an element, but not those behind its hull of competing phases."]}}